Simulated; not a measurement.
{"formula": "SrNiSn3", "space_group": "I4mm", "property": "dilute substitutional solute", "of": {"solute": "Se"}, "method": {"name": "r²SCAN supercell, relaxed in a fixed cell and corrected for its strain", "program": "dft", "known_error": "In pure non-magnetic metals, plain r²SCAN missed 22 measured heats of solution by 0.13 eV on average and up to 0.5, 32 changes of volume by 0.6 Å³ and up to 3.8, with transition metals' the worst, and 18 bindings with a vacancy by 0.07 eV and up to 0.2, and all three heats at saturation were 0.3 to 0.7 eV too high; no compound was checked."}, "notes": ["One atom of Se took the place of one of Sn or Sr or Ni in a supercell of 50 atoms that repeats every 10.6 Å, and the atoms were relaxed in the fixed cell. Each of four unlike sites was calculated.", "An element's sites are numbered in the order in which the structure lists them.", "The values leave out spin–orbit coupling."], "values": {"replaces": "Sn", "site": ["Sn", "2a", 0, 0, 0.5688], "heat_of_solution_from_its_element_eV": -1.15, "chemical_potential_of_the_replaced_atom_for_that_heat_from_its_element_eV": -0.03, "heat_of_solution_at_saturation_eV": 1.83, "change_of_volume_Å3_per_solute_atom": -0.3}, "structure": {"cell": {"a": 4.74, "c": 10.919}, "sites": [["Sr", "2a", 0, 0, 0], ["Ni", "2a", 0, 0, 0.3408], ["Sn", "2a", 0, 0, 0.5688], ["Sn", "4b", 0, 0.5, 0.2499]], "relaxed_in": "r²SCAN", "starting_structure": "a measured one from the Crystallography Open Database"}, "ground_state": {"method": "r²SCAN", "program": "dft", "energy_above_hull_meV_per_atom": 7, "magnetic_order": "none"}, "notes_on_the_results": {"notes": ["Its heat of solution on Sn1 is −1.15 eV, counted from trigonal Se (space group P3_121), so dissolving it gives off heat. That is for the growth of the host that favours the solute most, with a chemical potential, counted from the element at 0 K, of −0.03 eV for Sn, in equilibrium with solid NiSn and solid Ni₆Sn₅ from our own calculations. The heat would be −0.34 eV on Sn2, 1.00 eV on Sr and 1.00 eV on Ni, in the growth that favours each. So those differences needn't be site preferences. The Se prefers the site of Sn1 to that of Ni by 2.18 eV where the host is grown poorest in Sn, and the site of Sn1 to that of Sr by 2.11 eV where it is poorest in Sr or Ni. At saturation the heat on Sn1 is 1.83 eV, with chemical potentials, counted from the elements at 0 K, of −2.94 eV for Se and 0.00 eV for Sn, in equilibrium with elemental Sn, solid SrSn₂ (structure by analogy) and solid SrSe from the Materials Project. That heat depends on how stable solid SrSn₂ really is, for which only a predicted structure was used. The higher the heat at saturation, the less dissolves.", "With the Se on Sn1, relaxing moves the nearest atom, Ni, by 0.11 Å outwards. The Se ends 0.28 Å off the site, and as nearest neighbours has 1 Ni at 2.32 Å. By the cell's stress and the host's bulk modulus, each atom of Se would shrink the crystal by 0.3 Å³, or 1% of a mean atom's volume. This state has no moments, and no run started with one on the solute.", "On Sn2 the Se would change the volume by −2.7 Å³, and has 2 Ni at 2.41 Å. On Sr it would change the volume by −1.1 Å³, and has 12 Sn at 2.76 to 3.91 Å and 5 Ni at 3.71 to 4.05 Å. On Ni it would change the volume by +34.7 Å³, ends 0.73 Å off the site, and has 3 Sn at 2.67 to 2.88 Å and 1 Sr at 3.11 Å.", "No site between the atoms was calculated. Each cell was relaxed again after the Se had been pushed 0.3 Å off its place, so that no symmetry could hold it. That gained no more than 0.02 eV. A lower form may still have been missed. Zero-point motion and the entropy of vibrations are left out."]}, "run_times": {"this_property": ["Choice of a supercell: 2 s on 16 vCPUs (AMD EPYC).", "r²SCAN single point, 11 runs: from 24 s (5 atoms, 1,500 k-points) to 6.5 min (50 atoms, 150 k-points) on 16 vCPUs (AMD EPYC), summing to 29 min.", "r²SCAN relaxation in a fixed cell, 12 runs (50 atoms, 12 k-points): from 41 s (4 steps) to 2.7 min (5 steps) on 16 vCPUs, summing to 14 min.", "Together these used 12 vCPU-hours.", "Its runs, timed or not, include those on the perfect crystal, but not any shared ones behind its elements' energies and its competing phases."]}}